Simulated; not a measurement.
{"formula": "ErPO4", "space_group": "I4_1/amd", "property": "point defect", "of": {"defect": "Mg on Er's site"}, "method": {"name": "r²SCAN supercell at one k-point, searched from several starting structures in PBEsol, corrected for its size, and set against HSE06's band edges", "program": "VASP 6.6.1, with our DFT code for the band edges and the permittivity, and pydefect 0.10.1 for the correction", "known_error": "Twenty-four acceptors' levels were 0.26 eV from measured ones on average, and mostly too deep, and localised holes were up to 0.8 eV too deep; formation energies were 0.5 eV off for Schottky and Frenkel pairs, nearly all in halides, and a like calculation of neutral oxygen vacancies was 0.8 eV off."}, "notes": ["Charges from +1 to −1 were calculated, in a supercell of 72 atoms whose images lie 9.7 Å apart. There, at one mean-value k-point, away from Γ, VASP relaxed eight defect structures with PBEsol, and then, with r²SCAN, the best at each charge that the defect held. A relaxation stops, often at its first step in the second functional, once it is predicted to gain under 4 meV more in the first or 8 meV in the second, and that gain is counted. One that runs out of steps may have up to 50 meV left. The size correction (after Kumagai and Oba) uses a static permittivity of 8.0 to 9.2 by axis.", "Aligned by the mean electrostatic potential, HSE06's valence-band top lies 0.82 eV below r²SCAN's, and its conduction-band bottom 0.32 eV above r²SCAN's, whose gap is 6.94 eV with the supercell's settings. The 4f electrons of Er are held in the core, so any band edge, level or trapping that they would bring is left out. Unless it is said below, a deep level stays put while those edges move, so its depth changes by that edge's shift.", "The remaining notes are on the crystal's structure and ground state.", "Er is calculated as trivalent, with its 4f electrons held in the core, so their moment and levels are left out. Its PAW file is pslibrary's, regenerated with an added f projector that was set by agreement with VASP.", "The gap in r²SCAN is usually too narrow, but the 4f levels that are left out, above all Pr's and Tb's, can really lie inside a wide gap, and make the real one narrower still."], "caution": "Some of these results are doubtful; see the notes after them.", "structure": {"origin_choice": 2, "cell": {"a": 6.835, "c": 5.971}, "sites": [["Er", "4a", 0, 0.75, 0.125], ["P", "4b", 0, 0.25, 0.375], ["O", "16h", 0, 0.0741, 0.2138]], "relaxed_in": "r²SCAN", "starting_structure": "a measured one from the Crystallography Open Database"}, "values": {"host_band_gap_eV": 8.09, "stable_charges": [0, -1], "further_charges_may_be_stable": true, "transition_levels": [{"charges": "0/-1", "above_valence_band_eV": 1.32, "below_conduction_band_eV": 6.77, "kind": "hole localised at the defect"}], "formation_energy_with_fermi_level_at_valence_band_top_eV": {"0": 2.09, "-1": 3.41}, "formation_energy_with_fermi_level_in_mid_gap_eV": -0.63, "growth_for_these_energies": {"favours_the_defect": "most", "chemical_potentials_from_elements_at_0_K_eV": {"Mg": -5.52, "Er": -9.75}, "in_equilibrium_with": ["O₂ gas at 1000 K and 1 bar", "solid Mg₂P₂O₇ from the Materials Project"]}, "unpaired_electrons_outside_4f_shells": {"0": 1, "-1": 0}, "capture_of_a_carrier": {"charge_before": 0, "captures": "electron", "zero_phonon_line_eV": 6.77, "relaxation_energy_eV": 1.33, "mean_phonon_energy_meV": 77, "huang_rhys_factor": 17.3, "classical_barrier_to_nonradiative_capture_eV": 5.53, "emission_peak_if_radiative_eV": 5.43, "emission_width_at_300_K_eV": 0.79}}, "ground_state": {"method": "r²SCAN", "program": "our DFT code", "energy_above_hull_meV_per_atom": 0, "magnetic_order_without_4f_moments": "none"}, "notes_on_the_results": {"notes": ["At the level (0/−1) the hole is localised on a single O (one with 1 Er, 1 Mg and 1 P neighbours). Its energy is taken from the orbital that it empties, in the distorted cell with that orbital filled, since r²SCAN would spread it out, and moves with the valence-band top from r²SCAN to HSE06. It isn't known whether the defect can turn positive, since no starting structure put a second hole into the first one's distortion.", "At a charge of −1, it has 8 O at 2.23 to 2.36 Å, where Er had 8 O at 2.28 to 2.35 Å. At a charge of 0 the defect has the localised hole. 66% of its orbital is on one O, with 22% in all on two more O nearby. The first O's bond to P, of 1.53 Å, lengthens by 0.05 Å, its bond to Er, of 2.22 Å, lengthens by 0.17 Å, and its bond to Mg, of 2.34 Å, lengthens by 0.34 Å. The O moves 0.19 Å relative to those neighbours.", "At a charge of 0 the defect can capture an electron from the conduction-band bottom, which frees 6.77 eV. The atoms then move, by 2.9 amu^½ Å in mass-weighted distance, and give 1.33 eV to phonons, so the emission peaks at 5.43 eV. Of that relaxation, 0.42 eV is the correction for the cell's size, mostly for the ions' polarisation beyond it. The motion and its forces are only those within the cell. By the forces that set off that motion, the phonons' mean energy is 77 meV, and so the Huang–Rhys factor is 17. That makes the band 0.76 eV wide at half its height in the cold, and 0.79 eV at 300 K. The two states' parabolas cross 5.5 eV up, which is the classical barrier to capture without light. Any error in HSE06's gap passes into these energies. Stiff modes rule the phonons' mean energy, so the Huang–Rhys factor is a lower bound. The electron is taken from its band's edge, though by this method it first traps itself in this crystal, by 0.40 eV, which would lower the zero-phonon line by as much. In our tests in GaN, this method's emission peaks were 0.15 to 0.9 eV too low.", "By this method a hole also traps itself in the perfect crystal, by 0.52 eV, so no more than the rest of its depth binds it to the defect.", "O₂ is taken as no richer than at 1000 K and 1 bar, and all else is at 0 K. With the Fermi level less than 4.67 eV below the conduction-band bottom its energy is below zero, so it would form until it had pushed the Fermi level back.", "Only the nearest neighbours are listed, so longer bonds may be left out. HSE06 often makes so wide a gap too narrow, by a few tenths of an eV or, in the widest, by over 2 eV, so levels may lie further from one edge or both than is given, and one just inside the true gap may be missed. The edges' error also passes into the formation energies of charged states, and of those with a shallow or localised carrier.", "The remaining notes are on the crystal's structure and ground state.", "Learned potentials relaxed some other structures of this formula and put them higher, and DFT didn't calculate them, so one may still be lower."]}, "run_times": {"this_property": ["Our DFT code, r²SCAN single point (12 atoms, 4×4×4 k-mesh): 5 s on 4 vCPUs (Intel Xeon 6975P-C).", "Our DFT code, HSE06 single point with band energies (12 atoms, 32 k-points, bands at 1 k-point): 18 s on 16 vCPUs (AMD EPYC).", "Our DFT code, r²SCAN single point with band energies (12 atoms, 5×5×5 k-mesh, bands at 4 k-points): 6 s on 4 vCPUs (AMD EPYC).", "Our DFT code, r²SCAN DFPT Γ-point phonons, permittivity and Born charges with their ground state (12 atoms, 4×4×4 k-mesh): 47 s on 16 vCPUs (AMD EPYC).", "pydefect, finite-size charge corrections, 16 runs: 2 to 4 s each on 4 vCPUs (AMD EPYC), summing to 39 s.", "Its runs, timed or not, include those on the perfect crystal, and any on an element, but not those behind its hull of competing phases."]}}